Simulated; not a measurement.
{"formula": "CrVMoO7", "space_group": "P-1", "property": "electric field gradients and quadrupole couplings", "method": {"name": "r²SCAN+U (U = 1 eV on Cr, 1 eV on V and 2.7 eV on Mo)", "program": "dft", "known_error": "In our tests on 74 crystals, none a known magnet or with a U, 83 quadrupole couplings lay typically 10% from the measured ones, but small ones can be far off, and in four salts with nearly degenerate d orbitals Fe's Mössbauer splittings were mostly 1.6 to 3 times too large."}, "notes": ["The gradients are for atoms at rest. Vzz is the tensor's principal value of largest size. A coupling is the size of eQVzz/h, for the isotope's tabulated quadrupole moment Q (Stone, IAEA, INDC(NDS)-0833, 2021). A site's number counts its element's sites in the structure's order.", "The gradients are those of the magnetic state, whose order, uneven filling of the orbitals or slight distortion can give a site a gradient or an asymmetry that the structure's symmetry forbids. Where it makes a site's atoms differ, the largest is given. An NQR line leaves out the hyperfine field of that order, which would split it.", "The remaining notes are on the crystal's structure and ground state.", "In our tests on oxides, the gap in r²SCAN with a U missed measured ones by 0.5 eV on average, and was about as often too wide as too narrow.", "r²SCAN+U can choose the wrong magnetic order, or give one to a crystal that really has none."], "caution": "Some of these results are doubtful; see the notes after them.", "structure": {"cell": {"a": 5.522, "b": 6.608, "c": 7.867, "alpha": 83.85, "beta": 90.49, "gamma": 78.25}, "sites": [["Cr", "2i", 0.1732, 0.3124, 0.0951], ["V", "2i", 0.3112, 0.7604, 0.164], ["Mo", "2i", 0.2875, 0.7898, 0.6091], ["O", "2i", 0.0591, 0.6822, 0.7181], ["O", "2i", 0.108, 0.6234, 0.0745], ["O", "2i", 0.2062, 0.0123, 0.1119], ["O", "2i", 0.2092, 0.0539, 0.5972], ["O", "2i", 0.3366, 0.7034, 0.3926], ["O", "2i", 0.4105, 0.3093, 0.9149], ["O", "2i", 0.437, 0.2911, 0.2649]], "relaxed_in": "r²SCAN+U (U = 1 eV on Cr, 1 eV on V and 2.7 eV on Mo)", "starting_structure": "a measured one from the Crystallography Open Database"}, "values": {"sites": {"Cr": {"Vzz_1e21_V_per_m2": -1.08, "asymmetry": 0.84, "isotope": "53Cr", "quadrupole_coupling_size_MHz": 3.91, "highest_NQR_line_MHz": 2.17}, "V": {"Vzz_1e21_V_per_m2": -2.15, "asymmetry": 0.74, "Vzz_axis": "at 55° to its shortest bond (to O)", "isotope": "51V", "quadrupole_coupling_size_MHz": 2.7, "highest_NQR_line_MHz": 0.545}, "Mo": {"Vzz_1e21_V_per_m2": -4.25, "asymmetry": 0.45, "isotope": "95Mo", "quadrupole_coupling_size_MHz": 2.26, "highest_NQR_line_MHz": 0.655}, "O1": {"Vzz_1e21_V_per_m2": 4.25, "asymmetry": 0.78, "isotope": "17O", "quadrupole_coupling_size_MHz": 2.63, "highest_NQR_line_MHz": 0.721}, "O2": {"Vzz_1e21_V_per_m2": -4.82, "asymmetry": 0.51, "isotope": "17O", "quadrupole_coupling_size_MHz": 2.98, "highest_NQR_line_MHz": 0.855}, "O3": {"Vzz_1e21_V_per_m2": 3.34, "asymmetry": 0.91, "isotope": "17O", "quadrupole_coupling_size_MHz": 2.07, "highest_NQR_line_MHz": 0.555}, "O4": {"Vzz_1e21_V_per_m2": 1.19, "asymmetry": 0.13, "isotope": "17O", "quadrupole_coupling_size_MHz": 0.737, "highest_NQR_line_MHz": 0.22}, "O5": {"Vzz_1e21_V_per_m2": 5.2, "asymmetry": 0.11, "isotope": "17O", "quadrupole_coupling_size_MHz": 3.22, "highest_NQR_line_MHz": 0.964}, "O6": {"Vzz_1e21_V_per_m2": 3.54, "asymmetry": 0.87, "isotope": "17O", "quadrupole_coupling_size_MHz": 2.19, "highest_NQR_line_MHz": 0.592}, "O7": {"Vzz_1e21_V_per_m2": 4.83, "asymmetry": 0.48, "isotope": "17O", "quadrupole_coupling_size_MHz": 2.99, "highest_NQR_line_MHz": 0.861}}}, "ground_state": {"method": "r²SCAN+U", "program": "dft", "energy_above_hull_meV_per_atom": 5, "magnetic_order": "antiferromagnetic"}, "notes_on_the_results": {"notes": ["By Löwdin's projections, V's d orbitals hold 3.22 electrons, and dxy + dx²−y² − (dxz + dyz)/2 − dz² is −0.12, with z along the axis of Vzz. These counts move charge from anions to cations, so they compare only between sites with like neighbours, and to about 0.03 electron. A positive imbalance makes Vzz more positive, but uneven p orbitals, which aren't counted, often outweigh it.", "Where the asymmetry is near 1, Vzz's sign and axis say little."]}, "run_times": {"this_property": ["r²SCAN+U single point with electric field gradients (40 atoms, 80 k-points, spin-polarised): 65 s on 16 vCPUs (AMD EPYC).", "r²SCAN+U single point (40 atoms, 80 k-points, spin-polarised): 90 s on 16 vCPUs (Intel Xeon).", "Together these used 41 vCPU-minutes."]}}